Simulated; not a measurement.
{"material": "amorphous Hf₃₃La₃₀Al₂₉Si₈ oxide", "nominal_atomic_percent": {"Al": 10.72, "Hf": 12.2, "La": 11.09, "O": 63.03, "Si": 2.96}, "how_its_cells_were_made": "The learned potential PET-MAD-S 1.6 cooled 6 melts of about 100 atoms (starting temperature 3900 to 4500 K) at 86 to 99 K/ps, with its pressure corrected to DFT's, to 45% of their starting temperature, and then to 300 K in a few ps. VASP, in r²SCAN+rVV10 without spin, then relaxed each glass's atoms and volume at 0 K. Springs kept the hot anions from pairing. So fast a quench leaves more disorder than a real glass has, and the composition may really crystallise or unmix.", "cell": "Number 3 of 6. One cell's values scatter about the glass's.", "atoms_in_the_cell": {"Al": 11, "Hf": 13, "La": 11, "O": 65, "Si": 3}, "structure": {"method": "A learned potential's quench, last relaxed in r²SCAN+rVV10 by our DFT code.", "cubic_cell_side_angstrom": 11.167, "positions_angstrom": {"Al": [[2.51, 1.77, 7.65], [7.1, 0.82, 5.7], [3.19, 7.62, 8.99], [0.67, 8.14, 10.96], [5.9, 8.64, 9.77], [8.46, 8.62, 0.01], [10.66, 5.31, 0.03], [3.97, 7.51, 2.92], [5.88, 2.57, 0.21], [7.86, 8.66, 7.37], [8.18, 4.11, 1.9]], "Hf": [[4.49, 2.1, 5.21], [2.84, 10.72, 10.27], [10.44, 10.73, 0.39], [1.89, 0.27, 4.41], [8.93, 6.76, 3.08], [2.69, 3.64, 10.73], [7.78, 0.41, 9.31], [2.46, 8.31, 5.65], [8.22, 3.92, 4.84], [2.57, 4.96, 7.33], [6.34, 9.43, 4.46], [0.19, 2.62, 5.83], [3.39, 1.31, 1.75]], "La": [[10.54, 6.4, 6.68], [10.34, 2.59, 9.3], [9.93, 9.83, 4.52], [11.13, 2.53, 2.03], [2.57, 4.8, 3.27], [0.22, 10.38, 7.97], [7.7, 0.69, 1.94], [6.21, 3.41, 8.04], [5.33, 6.05, 5.48], [4.72, 10.43, 7.36], [5.44, 5.75, 0.21]], "O": [[8.45, 7.0, 7.83], [7.88, 10.97, 4.49], [6.98, 5.18, 9.29], [0.56, 6.57, 0.39], [6.35, 9.21, 0.19], [2.43, 3.1, 1.62], [2.57, 6.21, 5.6], [4.53, 5.0, 7.34], [6.59, 2.42, 5.17], [0.61, 1.62, 7.67], [4.5, 8.09, 1.42], [0.86, 10.97, 10.37], [1.49, 0.69, 2.42], [0.7, 3.38, 4.05], [6.43, 8.59, 6.31], [1.33, 9.46, 3.91], [7.94, 8.17, 4.09], [4.09, 3.93, 4.79], [3.49, 8.26, 7.35], [9.92, 1.53, 0.32], [9.55, 5.55, 4.82], [9.85, 10.9, 2.34], [2.32, 1.93, 5.81], [7.58, 7.43, 10.19], [9.62, 5.55, 9.72], [4.61, 5.95, 3.11], [10.77, 7.7, 3.32], [4.37, 1.83, 7.21], [7.03, 3.81, 0.7], [4.81, 7.26, 9.65], [7.07, 9.51, 8.72], [3.28, 5.29, 0.41], [7.56, 5.19, 3.16], [9.7, 4.89, 1.48], [2.03, 8.66, 9.91], [9.32, 9.4, 6.78], [6.0, 10.09, 2.54], [8.59, 7.68, 1.44], [0.04, 0.58, 5.16], [7.01, 0.65, 7.42], [8.46, 10.42, 0.04], [9.39, 2.79, 5.98], [3.67, 1.04, 3.74], [8.13, 2.4, 9.06], [0.57, 4.38, 6.85], [9.73, 0.24, 9.08], [2.49, 3.3, 8.63], [5.54, 11.17, 5.27], [8.65, 2.76, 2.95], [2.21, 7.33, 2.93], [2.79, 10.31, 5.82], [3.94, 10.57, 0.97], [5.27, 1.99, 1.76], [10.23, 8.79, 10.51], [4.45, 8.39, 4.37], [3.01, 1.5, 10.88], [4.82, 3.51, 10.35], [0.52, 3.85, 10.91], [7.11, 4.79, 6.19], [0.65, 8.33, 6.43], [6.59, 1.09, 10.8], [2.14, 6.23, 8.67], [0.83, 9.12, 1.31], [2.66, 0.14, 8.38], [4.52, 9.8, 9.58]], "Si": [[8.18, 6.21, 9.26], [0.97, 8.36, 2.73], [5.19, 9.54, 1.25]]}}, "density": {"method": "The volume that VASP's r²SCAN+rVV10 gave after the learned potential's quench.", "known_error": "It was 4% from the measured density (root mean square) in 45 oxide glasses and dense films.", "g_per_cm3": 6.28}, "thermal_conductivity": {"method": "Calculated by the harmonic theory of Allen and Feldman, in r²SCAN+rVV10 without spin, by our plane-wave PAW DFT code. That relaxed the cell's atoms again at its volume, to 0.003 eV/Å, and found its force constants by perturbation theory, at 500 eV and Γ. They were interpolated to 4×4×4 wavevectors, with the long-ranged forces of the Born charges. A mode's diffusivity sums its couplings to the others by the heat flux, and we gave that sum's delta function a Gaussian's standard deviation of 1.1 meV, which is four spacings of the lower half of the modes. The modes have Bose–Einstein statistics, and the structure is frozen at every temperature. Anharmonicity, the long free paths of sound waves, any electrons' heat and a film's interfaces are left out.", "known_error": "It usually reads low, and it failed its check on films. For about 55 bulk oxide glasses at room temperature, it gave a median 0.8 of the measured value, and 0.65 to 1.1 for eight in ten. About a quarter of those were measured as diffusivities, which we multiplied by our own heat capacities. For 19 oxide and nitride films the median was 0.8 too, but that range was 0.5 to 1.6, and it predicted the changes between one laboratory's films no better than assuming none. In–Zn and In–Ga–Zn oxides read 0.45 to 0.75, and no oxide of Hf or Zr could be checked. Other temperatures are nearly unchecked, and the cold values can be much lower still, as Si₃N₄'s was at 100 K.", "cautions": ["Some of these results are doubtful; see the notes after them."], "at_300_k_w_per_m_k": 0.737, "along_x_y_and_z_at_300_k_w_per_m_k": [0.745, 0.732, 0.733], "by_temperature_w_per_m_k": {"100 K": 0.377, "150 K": 0.514, "200 K": 0.614, "250 K": 0.686, "300 K": 0.737, "400 K": 0.801, "500 K": 0.837, "600 K": 0.859}, "notes_on_the_results": {"cautions": ["In this cell, some interpolated modes away from Γ are imaginary, and are left out."]}}, "dielectric_response": {"method": "Perturbation theory in r²SCAN+rVV10 by our DFT code, on a shifted 2×2×2 mesh, with the ions' part from the harmonic modes at Γ. One soft mode can dominate that part in a cell.", "known_error": "These weren't themselves checked against measurements. In 356 oxide cells both constants were a median 2% above those of a method in VASP, whose static constant erred by about 25% against measured oxides. That one was 1.6 to 1.8 times too high for five of nine films with much La or Zr, and only 0.4 to 0.6 of the four highest measured constants, those of Nb₂O₅, SrTa₂O₆, LaLuO₃ and a bismuth borate.", "electronic_dielectric_constant": 3.67, "static_dielectric_constant": 17.2, "mean_born_charges_e": {"Al": 2.79, "Hf": 4.71, "La": 4.08, "O": -2.27, "Si": 3.49}}, "run_times": ["r²SCAN+rVV10 relaxation, perturbation theory with a field and Allen–Feldman sums in our DFT code (103 atoms): 1,074 s on 16 vCPUs (Intel Xeon)."]}